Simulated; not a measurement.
{"material": "amorphous SiO₂/largely crystalline HfO₂ with an oxide layer of 50% Dy and 50% Sr", "family": "dipole layers between amorphous silica and largely crystalline hafnia", "design": {"dopant": "Dy", "codopant": "Sr", "share": 50}, "added_cations_1e14_per_cm2": {"Dy": 3.63, "Sr": 3.63}, "method": "Learned potentials made this structure. NEP89 quenched the two films, and PET-MAD relaxed them, and then, with every mass set to 25 u, melted the middle of the stack at 5000 K, held it at 3200 K for 4.5 ps, cooled it to 1400 K in 9 ps and then to 100 K, and relaxed it. r²SCAN in our DFT code at 500 eV (PAW, Γ point, dipole correction) then relaxed it for up to 12 steps, towards 0.12 eV/Å. Atoms tagged 0 stayed where the potentials put them, and those tagged 2 moved as one body. The undoped stacks' and crystalline oxides' values were calculated beforehand in our DFT code, with the same PAW files. A threshold shift is the vacuum step of a blank, which is the same stack with a layer of HfO₂, less this stack's. The learned potential is poor for open 4f shells, so it melted Y in place of Dy, and only the DFT relaxation tells the two apart. There Dy is trivalent, with its 4f electrons held in the core, so their levels are left out of the gap.", "check_against_measurements": "This method missed its check: for six elements, differences between mean shifts were 0.32 V off, where 0.25 was allowed and predicting no change gives 0.44. That supports a large change's direction, and not its size. The other quantities are unchecked. Measured with Dy alone, in other stacks: about −0.25 V from a 1 nm cap, of which an unknown share reached the interface (Van Elshocht et al., Journal of Vacuum Science and Technology B 27, 209, 2009). Measured with Sr alone, in other stacks: the most negative of five caps of unknown dose (Kirsch et al., Applied Physics Letters, 2008), whose shifts were 0.25 to 0.6 V in size (Sivasubramani et al., VLSI Symposium 2007).", "limits": "There is no silicon channel, gate metal or fixed charge, and the layer was put at the interface by hand. The potentials have no explicit long-range electrostatics. PET-MAD's energies favour large dipoles more than r²SCAN's do, so it probably exaggerates differences between layers. The slab's free faces can set its gap. The melt's height is fixed by an assumed volume for each oxide, which the added thickness mostly repeats.", "note": "This is one small glass. Its step scatters from glass to glass by 0.6 to 1.2 V, depending on the layer, so only the mean of many is a prediction. A state's shares are as our DFT code divides it among the atoms, and another division would give other shares.", "caution": "Some of these results are doubtful; see the notes after them.", "zero_of_the_shifts": "The blank only adds HfO₂ to HfO₂, which should shift nothing, yet its vacuum step lies 0.26 ± 0.05 V from that of the stack with no layer, for an unknown cause. So the zero of these shifts is unsure by about that much, and those from the blank were mostly more negative than the measured ones.", "threshold_shift_of_all_cells_V": {"mean": -0.905, "standard_error": 0.085, "cells": 127, "mean_from_the_stack_with_no_layer": -0.65}, "r2SCAN": {"vacuum_step_hafnia_less_silica_eV": -1.187, "slab_gap_eV": 4.426, "highest_filled_state_shares": {"O": 0.95, "Si": 0.01, "Hf": 0.01, "Sr": 0.01, "Dy": 0.02}, "lowest_empty_state_shares": {"O": 0.46, "Si": 0.01, "Hf": 0.41, "Sr": 0.08, "Dy": 0.04}, "threshold_shift_V": -0.152, "largest_force_left_eV_per_angstrom": 0.223, "dopants": {"Dy": {"effective_coordination_number": 5.27, "oxygen_bond_angstrom": 2.286, "share_of_its_oxygens_on_Si": 0.39, "share_of_its_oxygens_on_Hf": 0.61}, "Sr": {"effective_coordination_number": 4.98, "oxygen_bond_angstrom": 2.537, "share_of_its_oxygens_on_Si": 0.76, "share_of_its_oxygens_on_Hf": 0.41}}, "Si_O_Si_bridges": 40, "oxygens_on_one_Si": 16, "O_O_bonds": 0}, "structure_from_the_learned_potentials": {"cell_angstrom": [10.5, 10.5, 30.0], "elements": "O Si O O O O Si O O O Si O O O Si O O Si O Si O Si O O O Si O Si Si O Si Si O O O O Si O O O O O Si O O O O O Si Si Si Si O O O O O O O O Si O O Si Si Si O O Si O Si O Hf O O O Hf Hf Hf O O O Hf Hf O O O Hf Hf O O Hf O O O O Hf O O Hf Hf Hf O O O O O O Hf O Hf O O O O O Hf O Hf Hf O Hf O Hf O O O O O O Hf O Hf O O O O O Hf Hf O O O O O Sr O Dy O O Dy Sr O Dy Dy O Sr O Sr O O O", "tags": "101011110110010110111010100010111101110000100001001010100100000101101100222222211122122112121111122112221122211121212121212121212211221212111211111111111111111111", "positions_angstrom": [[1.087, 0.662, 18.997], [9.276, 6.598, 9.205], [1.25, 9.991, 10.41], [2.996, 5.014, 5.488], [1.175, 7.049, 13.129], [9.464, 5.549, 13.129], [0.672, 5.52, 12.972], [10.277, 9.119, 12.476], [1.563, 6.036, 7.219], [8.759, 6.293, 10.686], [0.077, 10.361, 11.497], [9.256, 2.443, 7.772], [2.486, 1.594, 9.212], [7.889, 7.825, 12.668], [8.118, 1.306, 7.661], [9.307, 0.33, 10.638], [5.652, 7.578, 11.431], [5.619, 5.34, 8.759], [3.182, 0.646, 11.643], [2.645, 0.283, 10.133], [7.411, 1.674, 11.912], [3.418, 9.474, 7.742], [2.693, 2.212, 13.826], [8.483, 7.932, 8.686], [5.777, 9.373, 13.354], [4.455, 5.193, 6.191], [5.246, 6.572, 5.828], [1.819, 4.564, 6.555], [6.609, 8.749, 12.137], [4.248, 5.209, 7.849], [2.168, 1.748, 12.401], [0.675, 3.715, 10.713], [4.458, 5.834, 12.933], [1.966, 2.922, 11.319], [0.328, 7.123, 9.151], [6.987, 5.388, 12.403], [0.457, 8.405, 13.796], [4.991, 2.234, 16.782], [0.644, 3.569, 9.06], [4.739, 2.2, 7.905], [10.146, 8.079, 6.777], [4.772, 8.794, 7.166], [8.336, 6.332, 12.229], [6.522, 4.073, 8.24], [7.016, 1.912, 6.627], [3.622, 9.763, 9.345], [6.17, 6.789, 8.287], [6.962, 9.788, 10.945], [5.922, 2.996, 7.149], [5.887, 7.631, 6.913], [7.707, 0.728, 10.637], [8.675, 8.676, 7.261], [0.698, 1.01, 12.476], [8.685, 10.321, 7.31], [9.772, 3.264, 11.301], [0.257, 4.085, 6.452], [2.465, 3.141, 7.076], [7.317, 3.246, 14.898], [2.119, 8.528, 7.595], [7.323, 1.287, 9.076], [10.026, 3.853, 7.906], [3.101, 0.407, 7.009], [5.366, 3.873, 5.889], [5.532, 5.969, 11.777], [0.922, 7.451, 7.658], [9.018, 0.296, 17.261], [0.972, 5.195, 11.403], [9.201, 5.213, 8.306], [3.857, 1.109, 17.089], [5.322, 5.252, 10.338], [3.167, 1.871, 7.757], [7.318, 8.254, 6.423], [9.68, 2.461, 22.982], [8.326, 9.465, 24.443], [3.075, 5.96, 24.453], [8.325, 5.96, 24.444], [9.693, 5.96, 22.976], [7.024, 4.208, 24.082], [9.693, 9.462, 22.974], [9.463, 6.017, 20.78], [4.25, 4.257, 18.794], [1.712, 5.74, 19.949], [1.778, 7.71, 24.083], [7.03, 7.711, 24.074], [9.247, 7.787, 18.858], [8.267, 0.725, 22.493], [5.876, 2.463, 24.511], [0.248, 2.521, 18.799], [7.906, 7.734, 20.396], [3.017, 4.203, 22.502], [1.094, 3.422, 17.245], [1.771, 0.713, 24.09], [9.286, 1.907, 17.285], [4.12, 9.591, 20.62], [6.964, 3.894, 18.482], [1.293, 7.837, 18.694], [5.373, 9.417, 18.959], [0.623, 2.461, 24.512], [5.546, 4.208, 22.698], [5.444, 2.573, 19.073], [3.051, 4.296, 20.402], [4.441, 5.961, 22.98], [0.297, 4.208, 22.7], [5.885, 5.966, 24.502], [4.089, 7.731, 18.708], [9.369, 2.332, 20.685], [3.029, 7.713, 22.498], [5.545, 0.715, 22.698], [4.429, 2.462, 22.989], [10.073, 2.514, 14.717], [2.63, 0.782, 20.417], [4.095, 6.044, 20.898], [5.886, 9.459, 24.504], [4.5, 10.082, 16.998], [5.556, 7.712, 22.686], [3.706, 1.212, 18.737], [7.024, 0.714, 24.081], [4.188, 2.459, 20.849], [4.44, 9.462, 22.982], [0.095, 9.413, 19.329], [3.067, 2.464, 24.471], [2.81, 7.653, 20.25], [8.268, 4.202, 22.494], [8.103, 4.151, 20.348], [0.634, 5.964, 24.507], [7.853, 10.144, 16.376], [3.074, 9.464, 24.454], [1.686, 2.753, 20.247], [0.297, 0.715, 22.699], [3.016, 0.724, 22.503], [1.341, 2.871, 15.287], [2.471, 1.203, 16.295], [1.772, 4.208, 24.089], [8.317, 2.463, 24.462], [6.735, 8.005, 18.512], [0.308, 7.712, 22.689], [6.815, 2.561, 20.647], [8.28, 7.713, 22.489], [7.773, 0.718, 20.473], [10.464, 6.134, 18.911], [9.365, 9.391, 20.938], [0.633, 9.458, 24.505], [1.262, 4.6, 14.148], [1.661, 9.409, 20.678], [9.574, 4.222, 18.922], [3.479, 8.308, 12.701], [6.96, 5.917, 20.274], [8.672, 3.008, 13.091], [8.849, 0.12, 18.9], [6.314, 0.74, 18.933], [8.506, 7.727, 16.569], [5.427, 4.6, 14.87], [6.765, 9.405, 20.651], [5.715, 5.99, 18.475], [8.424, 4.068, 16.694], [10.278, 9.746, 17.166], [6.241, 0.705, 14.999], [1.812, 9.153, 14.258], [2.055, 9.186, 16.568], [9.695, 5.946, 17.036], [6.849, 5.902, 16.489], [9.899, 8.038, 14.927]]}, "structure_after_r2SCAN": {"cell_angstrom": [10.5, 10.5, 30.0], "elements": "O Si O O O O Si O O O Si O O O Si O O Si O Si O Si O O O Si O Si Si O Si Si O O O O Si O O O O O Si O O O O O Si Si Si Si O O O O O O O O Si O O Si Si Si O O Si O Si O Hf O O O Hf Hf Hf O O O Hf Hf O O O Hf Hf O O Hf O O O O Hf O O Hf Hf Hf O O O O O O Hf O Hf O O O O O Hf O Hf Hf O Hf O Hf O O O O O O Hf O Hf O O O O O Hf Hf O O O O O Sr O Dy O O Dy Sr O Dy Dy O Sr O Sr O O O", "tags": "101011110110010110111010100010111101110000100001001010100100000101101100222222211122122112121111122112221122211121212121212121212211221212111211111111111111111111", "positions_angstrom": [[0.218, 0.937, 18.5], [9.276, 6.598, 9.205], [1.234, 10.06, 10.409], [2.996, 5.014, 5.488], [1.031, 7.112, 12.867], [9.351, 5.634, 13.087], [0.531, 5.581, 12.853], [10.071, 9.172, 12.265], [1.563, 6.036, 7.219], [8.695, 6.378, 10.673], [0.029, 10.475, 11.45], [9.256, 2.443, 7.772], [2.486, 1.594, 9.212], [7.719, 7.844, 12.739], [8.118, 1.306, 7.661], [9.294, 0.523, 10.601], [5.669, 7.542, 11.226], [5.619, 5.34, 8.759], [3.18, 0.711, 11.639], [2.65, 0.305, 10.135], [7.151, 1.621, 11.826], [3.418, 9.474, 7.742], [2.695, 2.412, 13.747], [8.483, 7.932, 8.686], [5.526, 9.377, 13.064], [4.455, 5.193, 6.191], [5.246, 6.572, 5.828], [1.819, 4.564, 6.555], [6.515, 8.745, 11.993], [4.248, 5.209, 7.849], [2.132, 1.792, 12.391], [0.519, 3.686, 10.692], [4.282, 5.912, 12.722], [1.815, 2.908, 11.287], [0.328, 7.123, 9.151], [6.922, 5.409, 12.286], [0.359, 8.479, 13.517], [4.11, 2.478, 16.301], [0.644, 3.569, 9.06], [4.739, 2.2, 7.905], [10.146, 8.079, 6.777], [4.772, 8.794, 7.166], [8.235, 6.406, 12.196], [6.522, 4.073, 8.24], [7.016, 1.912, 6.627], [3.622, 9.763, 9.345], [6.17, 6.789, 8.287], [7.058, 9.718, 10.837], [5.922, 2.996, 7.149], [5.887, 7.631, 6.913], [7.668, 0.726, 10.598], [8.675, 8.676, 7.261], [0.691, 1.01, 12.532], [8.685, 10.321, 7.31], [9.569, 3.288, 11.195], [0.257, 4.085, 6.452], [2.465, 3.141, 7.076], [6.567, 3.361, 14.466], [2.119, 8.528, 7.595], [7.323, 1.287, 9.076], [10.026, 3.853, 7.906], [3.101, 0.407, 7.009], [5.366, 3.873, 5.889], [5.465, 5.98, 11.681], [0.922, 7.451, 7.658], [8.308, 0.554, 16.674], [0.813, 5.179, 11.314], [9.201, 5.213, 8.306], [3.113, 1.225, 16.538], [5.268, 5.165, 10.304], [3.167, 1.871, 7.757], [7.318, 8.254, 6.423], [8.82, 2.732, 22.381], [7.465, 9.736, 23.842], [2.214, 6.232, 23.851], [7.464, 6.232, 23.843], [8.832, 6.231, 22.374], [6.163, 4.479, 23.48], [8.832, 9.733, 22.373], [8.608, 6.3, 20.188], [3.432, 4.523, 18.183], [0.864, 5.96, 19.38], [0.918, 7.982, 23.481], [6.169, 7.982, 23.473], [8.404, 8.029, 18.206], [7.406, 0.996, 21.891], [5.015, 2.734, 23.909], [-0.6, 2.784, 18.347], [7.06, 8.021, 19.777], [2.156, 4.474, 21.9], [0.472, 3.656, 16.889], [0.91, 0.984, 23.488], [8.564, 2.164, 16.746], [3.293, 9.796, 20.114], [6.111, 4.151, 17.916], [0.447, 8.057, 18.19], [4.537, 9.715, 18.441], [-0.238, 2.732, 23.911], [4.685, 4.48, 22.096], [4.612, 2.83, 18.509], [2.225, 4.56, 19.791], [3.58, 6.232, 22.379], [-0.564, 4.48, 22.098], [5.024, 6.237, 23.901], [3.195, 8.074, 18.086], [8.538, 2.597, 20.097], [2.169, 7.984, 21.897], [4.684, 0.986, 22.097], [3.568, 2.734, 22.388], [9.58, 2.875, 14.334], [1.781, 1.026, 19.849], [3.261, 6.311, 20.284], [5.026, 9.731, 23.903], [3.855, 10.29, 16.343], [4.695, 7.984, 22.085], [2.948, 1.222, 18.19], [6.163, 0.985, 23.48], [3.359, 2.718, 20.228], [3.58, 9.734, 22.381], [-0.736, 9.661, 18.758], [2.206, 2.735, 23.869], [1.983, 7.916, 19.685], [7.407, 4.473, 21.892], [7.229, 4.437, 19.764], [-0.227, 6.236, 23.905], [7.237, 10.362, 15.704], [2.214, 9.735, 23.853], [0.869, 2.994, 19.744], [-0.564, 0.986, 22.098], [2.155, 0.996, 21.902], [0.816, 3.013, 15.052], [1.65, 1.262, 15.878], [0.911, 4.479, 23.487], [7.456, 2.734, 23.86], [5.864, 8.284, 18.009], [-0.553, 7.983, 22.088], [5.984, 2.828, 20.077], [7.42, 7.984, 21.887], [6.951, 0.985, 19.864], [9.641, 6.374, 18.35], [8.509, 9.646, 20.336], [-0.228, 9.73, 23.904], [1.233, 4.746, 14.031], [0.828, 9.664, 20.107], [8.711, 4.485, 18.345], [3.358, 8.295, 12.438], [6.12, 6.187, 19.669], [8.127, 3.269, 12.808], [8.008, 0.336, 18.285], [5.528, 1.023, 18.326], [7.974, 8.001, 15.898], [4.373, 4.372, 14.576], [5.926, 9.707, 20.088], [4.912, 6.279, 17.847], [7.586, 4.378, 16.193], [9.572, 10.008, 16.639], [5.589, 0.931, 14.385], [1.73, 9.232, 13.896], [1.406, 9.238, 16.213], [8.991, 6.158, 16.44], [6.156, 6.143, 15.992], [9.881, 8.176, 14.727]]}, "notes_on_the_results": {"known_limit": "Where our DFT code holds a lanthanide's 4f shell in the core, it uses pslibrary's PAW files with an added f projector. That projector was set by agreement with VASP, so a repeat in VASP isn't wholly independent. "}, "run_times": ["melt and quench of 2 cells with the learned potential PET-MAD, 64 runs (162 atoms): 2,756 to 5,917 s each on 4 vCPUs (AMD EPYC, Intel Xeon).", "r²SCAN relaxation in our DFT code, 128 runs (162 atoms): 117 to 657 s each on 16 vCPUs (AMD EPYC, Intel Xeon).", "HSE06 single point in our DFT code, 3 runs (162 atoms): 577 to 1,061 s each on 16 vCPUs (AMD EPYC, Intel Xeon)."]}